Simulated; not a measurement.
{"formula": "Zr2Cr30P19", "space_group": "P-6", "property": "relaxed structure and formation energy", "method": {"name": "r²SCAN", "program": "dft", "known_error": "On magnetic metals in our tests, it missed measured formation enthalpies by 0.08 eV per atom and volumes by 2% on average. Its competing phases and elements may have used any of our builds. Put on one zero, their energies agreed within 0.13 meV per atom in nine of ten, but about one magnetic run in fifty ended in another state."}, "notes": ["A learned potential took the relaxation's first steps, and DFT finished it. No distortion of lower symmetry was looked for, except any that an order of spins or orbitals brings, so the crystal may be unstable against one.", "The hull is built from a list of measured and predicted phases of these elements, in the same method. Most of those were relaxed by a learned potential and then loosely by DFT, which in a few left the potential's cell as it was.", "In our tests the cohesive energies of 22 transition metals missed by 0.4 eV per atom on average, and a compound carries its elements' errors in proportion.", "The states at the Fermi level are averaged over about 0.1 eV.", "A label such as Zr1 counts that element's sites, in the structure's order.", "Our list of phases has no other structure of this formula, so none was compared.", "r²SCAN puts the magnetic metals Cr, Fe and Co too low in energy beside many of their compounds, so one that has been made can seem unstable, most of all where that element is among its competing phases. In our tests, the formation energies of CoSb, Co₂P, Zr₂Co, HfCo₂, FeGe, FeSi and Cr₃Si lay about 0.1 to 0.2 eV per atom above measured ones, but those of Pt's alloys with Cr or Fe (CrPt₃, FePt, FePt₃ and Fe₃Pt) lay about as far below.", "r²SCAN can give a metal moments that are too large, or that the real one lacks, and can choose the wrong order.", "r²SCAN's large moments on Cr made several metals' volumes over 5% too large in our tests."], "caution": "Some of these results are doubtful; see the notes after them.", "values": {"formation_energy_eV_per_atom": -0.486, "energy_above_hull_meV_per_atom": 36, "cohesive_energy_eV_per_atom": 4.02, "band_gap_eV": 0.0, "states_at_fermi_level_per_eV_per_atom": 0.48, "unenhanced_sommerfeld_coefficient_mJ_per_K2_per_mol_of_atoms": 1.13, "density_g_per_cm3": 5.91, "volume_Å3_per_atom": 12.85, "magnetic_order": "antiferromagnetic", "kind_of_order_is_decided_in_this_method": true, "net_moment_μB_per_formula_unit": 0.0, "dimensions_of_bonding": 3, "is_polar": false, "nearest_neighbours_Å": {"Cr–P": 2.3, "Zr–P": 2.76}, "neighbours": {"Zr1 and Zr2": "6 P at 2.76 to 2.77 Å, 6 Cr at 3.01 to 3.05 Å and 2 Zr at 3.49 Å [ZrP₆ trigonal prism; 6 more Cr at 3.45 to 3.48 Å]", "Cr1, Cr3 and Cr8": "5 P at 2.41 to 2.45 Å and 7 Cr at 2.68 to 2.91 Å", "Cr2": "4 P (2 at 2.32, 1 at 2.34 and 1 at 2.35 Å), 6 Cr (2 at 2.73, 2 at 2.74 and 2 at 2.85 Å) and 2 Zr at 3.05 Å [CrP₄ tetrahedron, angles 97 to 114°]", "Cr4": "5 P (1 at 2.37, 2 at 2.40 and 2 at 2.41 Å) and 8 Cr at 2.75 to 2.93 Å", "Cr5": "4 P (2 at 2.31, 1 at 2.34 and 1 at 2.35 Å) and 8 Cr at 2.68 to 2.80 Å [CrP₄ tetrahedron, angles 96 to 116°]", "Cr6": "4 P (3 at 2.30 and 1 at 2.32 Å), 6 Cr at 2.74 to 2.86 Å and 2 Zr at 3.01 Å [CrP₄ tetrahedron, angles 99 to 113°]", "Cr7": "5 P (4 at 2.43 and 1 at 2.44 Å) and 6 Cr at 2.71 to 2.92 Å", "Cr9": "5 P (4 at 2.44 and 1 at 2.46 Å) and 8 Cr at 2.68 to 3.04 Å", "Cr10": "5 P (1 at 2.48, 2 at 2.52 and 2 at 2.54 Å) and 7 Cr at 2.74 to 3.04 Å", "P1": "9 Cr (3 at 2.34 and 6 at 2.54 Å)", "P2, P5 and P7": "8 Cr at 2.30 to 2.48 Å", "P3 and P6": "6 Cr at 2.30 to 2.45 Å and 2 Zr at 2.76 to 2.77 Å", "P4": "8 Cr at 2.35 to 2.52 Å"}, "lowest_mixture_of_other_formulas": [{"formula": "Cr2P", "space_group": "P-62m", "share_of_atoms": 0.647, "formation_energy_eV_per_atom": -0.406, "structure_is_from": "the Materials Project"}, {"formula": "Cr4P3", "space_group": "C2/m", "share_of_atoms": 0.275, "formation_energy_eV_per_atom": -0.501, "structure_is_by_analogy": true}, {"formula": "ZrP", "space_group": "P6_3/mmc", "share_of_atoms": 0.078, "formation_energy_eV_per_atom": -1.557, "structure_is_from": "the Materials Project"}], "energy_above_that_mixture_meV_per_atom": 36}, "structure": {"cell": {"a": 14.727, "c": 3.489}, "sites": [["Zr", "1a", 0, 0, 0], ["Zr", "1d", "1/3", "2/3", 0.5], ["Cr", "3j", 0.077, 0.2653, 0], ["Cr", "3j", 0.1742, 0.4878, 0], ["Cr", "3j", 0.2703, 0.1315, 0], ["Cr", "3j", 0.4027, 0.0478, 0], ["Cr", "3j", 0.4848, 0.265, 0], ["Cr", "3k", 0.022, 0.8453, 0.5], ["Cr", "3k", 0.0625, 0.5375, 0.5], ["Cr", "3k", 0.1495, 0.7489, 0.5], ["Cr", "3k", 0.3765, 0.3128, 0.5], ["Cr", "3k", 0.576, 0.1906, 0.5], ["P", "1e", "2/3", "1/3", 0], ["P", "3j", 0.0349, 0.7506, 0], ["P", "3j", 0.1799, 0.6502, 0], ["P", "3j", 0.4931, 0.4285, 0], ["P", "3k", 0.0756, 0.3791, 0.5], ["P", "3k", 0.1534, 0.0183, 0.5], ["P", "3k", 0.3923, 0.154, 0.5]], "relaxed_in": "r²SCAN", "before_relaxation": {"source": "a calculated one from the Materials Project", "space_group": "P-6", "cell": {"a": 14.863, "c": 3.264}, "sites": [["Zr", "1a", 0, 0, 0], ["Zr", "1d", "1/3", "2/3", 0.5], ["Cr", "3j", 0.0788, 0.2701, 0], ["Cr", "3j", 0.1771, 0.4926, 0], ["Cr", "3j", 0.2749, 0.1325, 0], ["Cr", "3j", 0.4072, 0.0481, 0], ["Cr", "3j", 0.488, 0.2649, 0], ["Cr", "3k", 0.0202, 0.8453, 0.5], ["Cr", "3k", 0.0632, 0.5409, 0.5], ["Cr", "3k", 0.1486, 0.7513, 0.5], ["Cr", "3k", 0.3776, 0.3099, 0.5], ["Cr", "3k", 0.5802, 0.1894, 0.5], ["P", "1e", "2/3", "1/3", 0], ["P", "3j", 0.0337, 0.7469, 0], ["P", "3j", 0.1778, 0.6516, 0], ["P", "3j", 0.4915, 0.4273, 0], ["P", "3k", 0.0752, 0.3814, 0.5], ["P", "3k", 0.1576, 0.0173, 0.5], ["P", "3k", 0.3939, 0.1501, 0.5]]}}, "notes_on_the_results": {"notes": ["Through its 6 P, each Zr shares faces with 2 Zr, edges with 12 Cr, and corners with 12 Cr. Through its 4 to 5 P, each Cr shares edges with 0 to 2 Zr and 6 to 12 Cr, and corners with 0 to 2 Zr and 12 to 15 Cr (Cr–P–Cr 97 to 149°).", "The formation energy is relative to ω-Zr (lower in r²SCAN than its usual form), antiferromagnetic bcc Cr and black P (measured enthalpies usually start from red P or else from white P, which lies higher).", "The relaxed crystal is itself among the listed phases, one from the Materials Project, and the Materials Project or the COD lists a sample in its space group.", "A non-collinear magnetic order, of which none was calculated, is likely to be lower.", "In its magnetic order, a distortion shifts atoms by up to 0.07 Å, which is averaged out in the structure that is given."]}, "run_times": {"relaxation_and_ground_state": ["The learned potential PET-OMat, first guess at the structure, which DFT may not use (51 atoms): 12 s on 4 vCPUs (AMD EPYC).", "r²SCAN single point, 116 runs: from 34 s (51 atoms, 108 k-points, light settings) to 19 min (102 atoms, 96 k-points, spin-polarised, light settings) on 16 vCPUs, summing to 8.3 h.", "r²SCAN relaxation, 11 runs (spin-polarised): from 2.0 min (51 atoms, 99 k-points, 2 steps) to 33 min (102 atoms, 32 k-points, 18 steps) on 16 vCPUs, summing to 98 min.", "r²SCAN single point, with its SCF unconverged, 4 runs (spin-polarised, light settings): from 17 min (51 atoms, 108 k-points) to 62 min (102 atoms, 54 k-points) on 16 vCPUs, summing to 2.6 h.", "r²SCAN single point, 4 runs (spin-polarised, light settings): from 13 min (51 atoms, 108 k-points) to 99 min (102 atoms, 54 k-points) on 32 vCPUs (Intel Xeon), summing to 3.2 h.", "r²SCAN single point with band energies (102 atoms, 120 k-points, bands at 69 k-points, spin-polarised): 26 min on 16 vCPUs (AMD EPYC).", "Together these used 310 vCPU-hours."]}}